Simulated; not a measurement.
{"formula": "Rb3Ta2AsS11", "space_group": "Cc", "property": "an insulator's band gap by Slater's half-occupation idea, a semilocal stand-in for GW", "method": {"name": "the DFT-1/2 method, starting from the crystal as relaxed in r²SCAN+rVV10", "program": "VASP 6.6.1; Quantum ESPRESSO 7.5 for the free atoms' tabulated potentials", "run_in": "PBEsol-1/2", "in_general": "Ferreira, Marques and Teles's method (2008) adds to PBEsol the change in an atom's potential on losing half an electron, cut off to give the widest gap. It is self-consistent, without spin–orbit coupling. Against Tran and Blaha's measured gaps (2017), ours average 0.3 eV too wide for 32 semiconductors (at worst 1.0), and too narrow for five wide-gap oxides (0.5), seven wide-gap halides (1.0), and copper(I) oxide and halides (0.9). Quantum ESPRESSO's atomic code gives that change in the potential, and VASP the levels. Our own scripts trim the change, add it to the PAW data, choose the shells and radii, and find the band edges.", "caveats": ["Its base functional and its rule for d shells were kept here partly because the alternatives overshot measured gaps further, and this crystal may have been among those compared."]}, "caution": "Some of these results are doubtful; see the notes after them.", "values": {"band_gap_in_PBEsol-1/2_in_eV": 2.01, "excess_of_the_least_direct_gap_over_the_band_gap_in_PBEsol-1/2_in_eV": 0.06}, "structure": {"cell": {"a": 14.492, "b": 12.793, "c": 9.602, "beta": 99.45}, "sites": [["Rb", "4a", 0, 0.0655, 0], ["Rb", "4a", 0.1175, 0.4188, 0.7573], ["Rb", "4a", 0.2478, 0.0782, 0.6701], ["Ta", "4a", 0.1998, 0.2303, 0.2773], ["Ta", "4a", 0.3851, 0.2928, 0.091], ["As", "4a", 0.4656, 0.1568, 0.8296], ["S", "4a", 0.0317, 0.1672, 0.681], ["S", "4a", 0.0959, 0.3047, 0.074], ["S", "4a", 0.1177, 0.3424, 0.4293], ["S", "4a", 0.1328, 0.0826, 0.3308], ["S", "4a", 0.202, 0.2085, 0.0217], ["S", "4a", 0.2986, 0.4566, 0.0359], ["S", "4a", 0.3052, 0.4057, 0.2415], ["S", "4a", 0.332, 0.2509, 0.473], ["S", "4a", 0.3658, 0.1673, 0.3024], ["S", "4a", 0.3997, 0.3151, 0.8379], ["S", "4a", 0.4012, 0.1032, 0.0196]], "relaxed_in": "r²SCAN+rVV10", "starting_structure": "a measured one from the Crystallography Open Database"}, "notes_on_the_results": {"notes": ["Band gap in PBEsol-1/2, by VASP, on the structure that r²SCAN+rVV10 gave: 2.01 eV, indirect, from Γ to a point near k = (0.8, 0, −0.58). The least direct gap is 2.07 eV, at a point near k = (0.63, 0.05, 0.4). Here k is in the reciprocal axes of the conventional cell.", "In plain PBEsol, the valence top's projection on the atoms' orbitals is 85% S p. A quarter of an electron was taken from S 3p, since its atoms are bonded to corrected atoms and share the hole with them.", "The radius was scanned on a coarser k-mesh, where plain PBEsol gives a gap of 1.80 eV. With S 3p's potential cut off at 1.34, 1.57 and 1.83 Å, the gap is 1.96, 2.01 and 1.99 eV, so 1.63 Å was taken, at the peak of a curve through those.", "With the correction, the projection is 85% S p at the valence top, and 47% S p, 22% Ta d and 12% As p at the conduction bottom. Both edges have much S p in them. The correction lowers all of a shell's orbitals alike, so the method is unreliable for such a gap.", "Band gap in r²SCAN+rVV10 itself, by our DFT code in the ground state: 2.10 eV, indirect, from Γ to a point near k = (0.85, 0, −0.58)."], "on_the_method": {"caveats": ["With the correction, the projection is 85% S p at the valence top, and 47% S p, 22% Ta d and 12% As p at the conduction bottom. Both edges have much S p in them. The correction lowers all of a shell's orbitals alike, so the method is unreliable for such a gap."]}}, "run_times": {"this_calculation": ["VASP, PBEsol-1/2 ground state and band-edge search, with the coarser runs that choose the correction (34 atoms, 12 k-points): 58 min on 16 vCPUs (AMD EPYC)."]}}